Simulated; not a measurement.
{"material": "RuAl(110) on PdCoO₂(01−12) (delafossite structure)", "family": "metal films on ceramics with which they would react", "design": {"metal": "RuAl(110)", "substrate": "PdCoO2(01-12)"}, "interface": "RuAl(110) on PdCoO₂(01−12) (delafossite structure)", "metal_structure": "caesium chloride", "model": "A clean film on a clean face, at 0 K. It is strained to a common cell with at least six of its atoms to a layer, and never to a smaller one or a multiple of that, even where the two lattices match, so it usually meets the face at many different sites. The work of adhesion is the work to part them, or twice the metal's surface energy if that is less. The contact angle follows from it by the Young–Dupré equation.", "method": "r²SCAN+rVV10 with PAW at 450 eV, in the DFT code. The learned potential PET-MAD searched for the face's reconstruction and the film's placing, and DFT relaxed the lowest that it found, with the ceramic's lower half held and the film's outer layers rigid. There is no dipole correction. Each material's crystal and surface energy, and an insulator's band edges, were calculated once beforehand, and aren't among this design's timed runs.", "check_against_measurements": {"summary": "This method failed its check. On 45 pairs that would react, changes in the work of adhesion were 1.3 J/m² from those of liquid drops, mostly read at second hand, where 0.45 was allowed and predicting none gives 0.94. Under half of the large changes had the right sign. The drops' works were divided by 0.78, for temperature. A real drop lies on the products of its reaction, while this film lies on the unreacted crystal. The angle was not scored, and the height and any barrier are unchecked.", "properties": {}}, "known_limit": "There is no Hubbard U, and no spin unless the metal is a magnet, so the oxide's metal ions at the cut face may be poorly described.", "warnings": ["The film is perfectly ordered, and none of its elements is let gather at a face. Its contact angle is only formal."], "caution": "Some of these results are doubtful; see the notes after them.", "work_of_adhesion_J_per_m2": 2.76, "work_to_part_J_per_m2": 2.76, "work_to_part_before_sides_relax_J_per_m2": 3.1, "work_to_part_by_PET_MAD_J_per_m2": 2.4, "given_back_as_sides_relax_J_per_m2": {"film": 0.03, "ceramic": 0.3}, "contact_angle_degrees": 89, "metal_surface_energy_J_per_m2": 2.7, "ceramic_surface_energy_mean_of_both_faces_J_per_m2": 1.72, "first_layer_above_highest_ceramic_atom_angstrom": 1.68, "first_layer_to_nearest_ceramic_atom": {"Al–O": {"least_angstrom": 1.93, "mean_angstrom": 2.46, "film_atoms": 4, "film_atoms_near_the_least": 2, "near_means_within_angstrom": 0.35}, "Al–Co": {"least_angstrom": 2.71, "mean_angstrom": 2.89, "film_atoms": 4, "film_atoms_near_the_least": 2, "near_means_within_angstrom": 0.35}, "Al–Pd": {"least_angstrom": 2.71, "mean_angstrom": 2.89, "film_atoms": 4, "film_atoms_near_the_least": 2, "near_means_within_angstrom": 0.35}, "Ru–O": {"least_angstrom": 1.97, "mean_angstrom": 2.64, "film_atoms": 4, "film_atoms_near_the_least": 1, "near_means_within_angstrom": 0.35}, "Ru–Co": {"least_angstrom": 2.4, "mean_angstrom": 3.13, "film_atoms": 4, "film_atoms_near_the_least": 2, "near_means_within_angstrom": 0.35}, "Ru–Pd": {"least_angstrom": 2.58, "mean_angstrom": 3.2, "film_atoms": 4, "film_atoms_near_the_least": 2, "near_means_within_angstrom": 0.35}}, "in_the_top_angstrom_of_a_cell_of_the_bare_face": "2 O, 1 Co and 1 Pd", "area_angstrom2": 51.7, "film_principal_strains": [0.0289, 0.0025], "angle_as_laid_between_film_shortest_in_plane_bond_and_face_shortest_repeat_degrees": 36.0, "k_mesh": [4, 3, 1], "crystals": ["PdCoO₂ is indexed in R-3m, with a = 2.814 Å, c = 17.721 Å, as DFT relaxed it. It started from the Materials Project's entry mp-18919, which PET-MAD relaxed first.", "RuAl is indexed in Pm-3m, with a = 2.977 Å, as DFT relaxed it. It started from the Crystallography Open Database's entry 1527371, which PET-MAD relaxed first."], "structure_relaxed_by_PET_MAD": {"cell_angstrom": [[0.0, 6.126, 0.0], [-8.441, 0.0, 0.0], [0.0, 0.0, 27.222]], "elements": ["O", "O", "O", "Co", "Co", "Co", "Pd", "Pd", "Pd", "O", "O", "O", "O", "O", "O", "Co", "Co", "Co", "Pd", "Pd", "Pd", "O", "O", "O", "O", "O", "O", "Co", "Co", "Co", "Pd", "Pd", "Pd", "O", "O", "O", "O", "O", "O", "Co", "Co", "Co", "Pd", "Pd", "Pd", "O", "O", "O", "Al", "Al", "Al", "Al", "Ru", "Ru", "Ru", "Ru", "Al", "Al", "Al", "Al", "Ru", "Ru", "Ru", "Ru", "Al", "Al", "Al", "Al", "Ru", "Ru", "Ru", "Ru", "Al", "Al", "Al", "Al", "Ru", "Ru", "Ru", "Ru"], "positions_angstrom": [[-5.628, 3.186, 5.5], [-2.814, 3.186, 5.5], [-0.0, 3.186, 5.5], [-4.221, 4.24, 6.032], [-1.407, 4.24, 6.032], [-7.035, 4.24, 6.032], [-5.628, 1.305, 6.061], [-2.814, 1.305, 6.061], [-0.001, 1.305, 6.061], [-5.628, 5.458, 6.496], [-2.814, 5.458, 6.496], [-0.0, 5.458, 6.496], [-4.221, 3.857, 7.834], [-1.407, 3.857, 7.834], [-7.034, 3.857, 7.834], [-5.628, 5.002, 8.335], [-2.814, 5.002, 8.335], [-0.0, 5.002, 8.335], [-4.221, 1.936, 8.358], [-1.407, 1.936, 8.358], [-7.035, 1.936, 8.358], [-4.221, 0.016, 8.875], [-1.407, 0.016, 8.875], [-7.034, 0.016, 8.875], [-5.629, 4.527, 10.175], [-2.809, 4.526, 10.174], [0.002, 4.524, 10.179], [-4.22, 5.67, 10.705], [-1.402, 5.661, 10.714], [-7.037, 5.661, 10.715], [-5.644, 2.593, 10.687], [-2.793, 2.593, 10.687], [0.003, 2.601, 10.72], [-5.644, 0.675, 11.239], [-2.794, 0.675, 11.237], [0.002, 0.676, 11.243], [-4.216, 5.174, 12.516], [-1.396, 5.201, 12.581], [-7.039, 5.2, 12.581], [-5.604, 0.162, 13.129], [-2.831, 0.165, 13.128], [0.002, 0.205, 13.088], [-4.217, 3.226, 12.96], [-1.413, 3.272, 13.144], [-7.022, 3.272, 13.145], [-4.218, 1.28, 13.519], [-1.434, 1.299, 13.811], [-7.002, 1.297, 13.812], [-10.541, 8.198, 15.469], [-14.772, 8.194, 15.468], [-10.545, 11.188, 15.501], [-14.77, 11.191, 15.5], [-12.657, 9.715, 15.517], [-8.436, 9.738, 15.485], [-12.657, 6.636, 15.33], [-8.438, 6.696, 15.47], [-12.657, 8.137, 17.524], [-8.436, 8.21, 17.563], [-12.656, 11.239, 17.573], [-8.435, 11.243, 17.532], [-10.557, 9.695, 17.558], [-14.756, 9.695, 17.556], [-10.538, 6.639, 17.496], [-14.774, 6.638, 17.496], [-10.546, 8.169, 19.616], [-14.767, 8.169, 19.616], [-10.546, 11.232, 19.616], [-14.767, 11.232, 19.616], [-12.656, 9.701, 19.616], [-8.436, 9.701, 19.616], [-12.656, 6.638, 19.616], [-8.436, 6.638, 19.616], [-12.656, 8.169, 21.722], [-8.436, 8.169, 21.722], [-12.656, 11.232, 21.722], [-8.436, 11.232, 21.722], [-10.546, 9.701, 21.722], [-14.767, 9.701, 21.722], [-10.546, 6.638, 21.722], [-14.767, 6.638, 21.722]]}, "structure_relaxed_by_DFT": {"cell_angstrom": [[0.0, 6.126, 0.0], [-8.441, 0.0, 0.0], [0.0, 0.0, 27.222]], "elements": ["O", "O", "O", "Co", "Co", "Co", "Pd", "Pd", "Pd", "O", "O", "O", "O", "O", "O", "Co", "Co", "Co", "Pd", "Pd", "Pd", "O", "O", "O", "O", "O", "O", "Co", "Co", "Co", "Pd", "Pd", "Pd", "O", "O", "O", "O", "O", "O", "Co", "Co", "Co", "Pd", "Pd", "Pd", "O", "O", "O", "Al", "Al", "Al", "Al", "Ru", "Ru", "Ru", "Ru", "Al", "Al", "Al", "Al", "Ru", "Ru", "Ru", "Ru", "Al", "Al", "Al", "Al", "Ru", "Ru", "Ru", "Ru", "Al", "Al", "Al", "Al", "Ru", "Ru", "Ru", "Ru"], "positions_angstrom": [[-5.628, 3.186, 5.5], [-2.814, 3.186, 5.5], [-0.0, 3.186, 5.5], [-4.221, 4.24, 6.032], [-1.407, 4.24, 6.032], [-7.035, 4.24, 6.032], [-5.628, 1.305, 6.061], [-2.814, 1.305, 6.061], [-0.001, 1.305, 6.061], [-5.628, 5.458, 6.496], [-2.814, 5.458, 6.496], [-0.0, 5.458, 6.496], [-4.221, 3.857, 7.834], [-1.407, 3.857, 7.834], [-7.034, 3.857, 7.834], [-5.628, 5.002, 8.335], [-2.814, 5.002, 8.335], [-0.0, 5.002, 8.335], [-4.221, 1.936, 8.358], [-1.407, 1.936, 8.358], [-7.035, 1.936, 8.358], [-4.221, 0.016, 8.875], [-1.407, 0.016, 8.875], [-7.034, 0.016, 8.875], [-5.631, 4.518, 10.172], [-2.809, 4.518, 10.172], [0.0, 4.518, 10.174], [-4.22, 5.662, 10.7], [-1.405, 5.659, 10.709], [-7.035, 5.659, 10.709], [-5.646, 2.585, 10.677], [-2.794, 2.585, 10.677], [0.0, 2.595, 10.703], [-5.64, 0.672, 11.224], [-2.8, 0.672, 11.224], [0.001, 0.679, 11.224], [-4.219, 5.149, 12.502], [-1.388, 5.184, 12.551], [-7.051, 5.184, 12.551], [-5.603, 0.149, 13.118], [-2.835, 0.149, 13.118], [0.001, 0.182, 13.082], [-4.22, 3.2, 12.948], [-1.41, 3.258, 13.094], [-7.029, 3.258, 13.094], [-4.219, 1.266, 13.514], [-1.444, 1.316, 13.758], [-6.994, 1.315, 13.759], [-10.543, 8.176, 15.424], [-14.775, 8.176, 15.424], [-10.566, 11.215, 15.447], [-14.752, 11.214, 15.447], [-12.658, 9.694, 15.506], [-8.438, 9.72, 15.42], [-12.659, 6.655, 15.346], [-8.438, 6.661, 15.458], [-12.658, 8.125, 17.506], [-8.437, 8.227, 17.527], [-12.658, 11.258, 17.543], [-8.438, 11.226, 17.495], [-10.568, 9.698, 17.485], [-14.748, 9.698, 17.485], [-10.525, 6.644, 17.451], [-14.791, 6.644, 17.451], [-10.548, 8.176, 19.562], [-14.768, 8.176, 19.562], [-10.548, 11.24, 19.562], [-14.768, 11.24, 19.562], [-12.658, 9.708, 19.562], [-8.437, 9.708, 19.562], [-12.658, 6.645, 19.562], [-8.437, 6.645, 19.562], [-12.658, 8.176, 21.667], [-8.437, 8.176, 21.667], [-12.658, 11.24, 21.667], [-8.437, 11.24, 21.667], [-10.548, 9.708, 21.667], [-14.768, 9.708, 21.667], [-10.548, 6.645, 21.667], [-14.768, 6.645, 21.667]]}, "notes_on_the_results": {"warnings": ["The ceramic's top, from which the height is taken, is at its highest O, and 0.21 Å above the bare face's. Of the atoms in its outer 1 Å, 2 of 3 O have risen by 0.21 Å, 2 of 3 Co have risen by 0.10 Å and 2 of 3 Pd have risen by 0.11 Å. The rest have kept their heights within 0.1 Å.", "By PET-MAD's energies of known phases, these two would react, by 0.65 eV an atom. This is their contact before any new phase has grown."]}, "run_times": ["search of a film's placings with PET-MAD (80 atoms): 29 s on 16 vCPUs (Intel Xeon).", "r²SCAN+rVV10 relaxation of a slab, 5 runs (32 to 80 atoms): 43 to 181 s each on 16 vCPUs (Intel Xeon)."]}